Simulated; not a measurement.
{"formula": "CrGeOS", "space_group": "R3m", "property": "magnetic ground state among collinear orders", "method": {"name": "r²SCAN+rVV10", "program": "dft", "known_error": "On metals of V to Ni other than oxides and halides in our tests, it told rightly whether a magnet has a net moment or is an antiferromagnet in 82 of 96, made strong magnets' net moments 14% too large on average, and gave moments to 13 of 22 that have no magnetic order. Its competing phases and elements may have used one too. Put on one zero, their energies agreed within 0.13 meV per atom in nine of ten, but about one magnetic run in fifty ended in another state."}, "notes": ["The moments are spins alone, and a site's is that within a sphere whose radius is about 0.4 of its atom's shortest bond.", "Without a U, r²SCAN+rVV10 can turn an insulating sulfide or selenide with moments into a metal, as r²SCAN did GaV₄S₈ in our tests, though most such metals had no gap in HSE06 either.", "r²SCAN+rVV10 can give a metal moments that are too large, or that the real one lacks, and can choose the wrong order."], "caution": "Some of these results are doubtful; see the notes after them.", "values": {"magnetic_order": "antiferromagnetic", "kind_of_order_is_decided_in_this_method": true, "net_moment_μB_per_formula_unit": 0.0, "site_moments_μB": {"Cr": [2.28, -2.28], "S": [0.06, -0.06]}, "list_of_orders": [{"order": "spins opposed in 2/3 of the Cr–Cr pairs at 3.10 Å, 1/3 at 5.37 Å and 1/3 at 7.89 Å", "energy_meV_per_magnetic_atom": -136}, {"order": "the ground state's order (spins opposed in 2/3 of the Cr–Cr pairs at 3.10 Å, 1/3 at 5.37 Å and 2/3 at 7.89 Å)", "energy_meV_per_magnetic_atom": -136}, {"order": "spins opposed in 2/3 of the Cr–Cr pairs at 3.10 Å, 1/3 at 5.37 Å and half at 7.89 Å", "energy_meV_per_magnetic_atom": -135}, {"order": "spins opposed in 2/3 of the Cr–Cr pairs at 3.10 Å, 2/3 at 5.37 Å and 1/3 at 7.89 Å", "energy_meV_per_magnetic_atom": -123}, {"order": "parallel spins", "energy_meV_per_magnetic_atom": 0}]}, "structure": {"cell": {"a": 3.013, "c": 22.995}, "sites": [["Cr", "3a", 0, 0, 0], ["Ge", "3a", 0, 0, 0.4673], ["O", "3a", 0, 0, 0.3862], ["S", "3a", 0, 0, 0.2685]], "relaxed_in": "r²SCAN+rVV10", "starting_structure": "a calculated one from the Alexandria database"}, "ground_state": {"method": "r²SCAN+rVV10", "program": "dft", "energy_above_hull_meV_per_atom": 426}, "notes_on_the_results": {"notes": ["By their coarse meshes of k-points, the list's energies can be several meV off.", "Another structure of this formula, one from Alexandria in space group Cm, lies 40 meV per atom below the crystal.", "Spins are opposed in 2/3 of the Cr–Cr pairs at 3.01 Å.", "This is the lowest state found from nine collinear starts. The list's distances and energies, per Cr, are from rougher runs with fewer k-points, on the structure relaxed from parallel spins. With the two compared states relaxed and with the full k-points, this state lies 217 meV per Cr below parallel spins. The order that is lowest in the list has no final run to set against this one, so the pattern of the opposed spins is in doubt. The list leaves out further states, from −121 up.", "By our own fit to the orders' energies, the Cr–Cr pairs at 3.10 Å favour opposed spins, yet this order has 1/3 of them parallel. So a non-collinear order, which this search leaves out, is likely to be lower on the undistorted crystal, although this order's distortion can make up for that.", "In its magnetic order, a distortion strains the crystal by up to 1.5% and shifts atoms by up to 0.05 Å, which is averaged out in the structure that is given. Before that averaging, Cr has 3 O (1 at 2.08, 1 at 2.09 and 1 at 2.20 Å)."]}}